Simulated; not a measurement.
{"formula": "Ge", "space_group": "P4_32_12", "property": "band gap", "method": {"name": "HSE06, without phonons or spin–orbit coupling, but for the values that name the coupling", "program": "dft"}, "notes": ["HSE06's band edges were sought on its k-mesh, at points where the ground state's bands lie at or near their edges, and where its own levels pointed to a narrower gap. So a place that symmetry doesn't fix is usually taken from those bands, and is only rough.", "Coordinates of k are in the reciprocal axes of the conventional cell.", "The remaining notes are on the crystal's structure and ground state.", "The measured crystal that matches it was made under high pressure, and may be only metastable at normal pressure.", "A real form can lie above another if it is made at high pressure or temperature. DFT can also misrank two forms, as r²SCAN puts rutile above anatase, and hcp Co above bcc."], "caution": "The crystal's structure or ground state is in some doubt; see the notes after the results.", "structure": {"cell": {"a": 5.948, "c": 7.09}, "sites": [["Ge", "4a", 0.0846, 0.0846, 0], ["Ge", "8b", 0.1272, 0.6692, 0.9944]], "relaxed_in": "r²SCAN", "starting_structure": "a measured one from the Crystallography Open Database"}, "values": {"band_gap_eV": 0.94, "gap_type": "indirect, but nearly direct", "valence_top_at": "near k = (0.33, 0.33, 0.07)", "conduction_bottom_at": "near k = (0.35, 0.35, 0.01)", "least_direct_gap_eV": 0.96, "least_direct_gap_at": "near k = (0.35, 0.35, 0.01)", "band_gap_with_spin_orbit_eV": 0.92}, "ground_state": {"method": "r²SCAN", "program": "dft", "energy_above_hull_meV_per_atom": 177, "band_gap_eV": 0.72, "magnetic_order": "none"}, "notes_on_the_results": {"notes": ["At their nearest, the two edges' k-points lie 0.06 Å⁻¹ apart.", "The gap with spin–orbit coupling is HSE06's, less the 0.02 eV that the coupling takes from the gap in r²SCAN on this structure.", "The remaining notes are on the crystal's structure and ground state.", "Another structure of this formula, a measured one (COD 9011999) in space group Fd-3m, lies 176 meV per atom below the crystal."], "on_the_method": {"known_error": "In our tests on 27 semiconductors to which it gave under 1 eV, HSE06 missed the measured gap by 0.2 eV on average."}}, "run_times": {"this_property": ["HSE06 single point with band energies (12 atoms, 64 k-points, bands at 4 k-points): 68 s on 16 vCPUs (AMD EPYC).", "r²SCAN+SOC single point with band energies (12 atoms, 64 k-points, with a search for the band edges over many further k-points): 97 s on 16 vCPUs (AMD EPYC).", "Together these used 44 vCPU-minutes.", "Of these, the runs added for a study of the band edges with spin–orbit coupling (methods run: r²SCAN+SOC) used 26 vCPU-minutes.", "A calculation may also rest on runs that weren't added for it."]}}